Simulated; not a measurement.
{"formula": "TiNb2V", "space_group": "P4/mmm", "property": "electric field gradients and quadrupole couplings", "method": {"name": "r²SCAN", "program": "dft", "known_error": "In our tests on 74 crystals, none a known magnet or with a U, 83 quadrupole couplings lay typically 10% from the measured ones, but small ones can be far off, and in four salts with nearly degenerate d orbitals Fe's Mössbauer splittings were mostly 1.6 to 3 times too large."}, "notes": ["The gradients are for atoms at rest. Vzz is the tensor's principal value of largest size. A coupling is the size of eQVzz/h, for the isotope's tabulated quadrupole moment Q (Stone, IAEA, INDC(NDS)-0833, 2021).", "The gradients are those of the magnetic state, whose order, uneven filling of the orbitals or slight distortion can give a site a gradient or an asymmetry that the structure's symmetry forbids. Where it makes a site's atoms differ, the largest is given. An NQR line leaves out the hyperfine field of that order, which would split it.", "The remaining notes are on the crystal's structure and ground state.", "r²SCAN can give a metal moments that are too large, or that the real one lacks, and can choose the wrong order."], "caution": "Some of these results are doubtful; see the notes after them.", "values": {"sites": {"Ti": {"Vzz_1e21_V_per_m2": 0.08, "asymmetry": 0.0, "isotope": "49Ti", "quadrupole_coupling_size_MHz": 0.484, "highest_NQR_line_MHz": 0.104}, "Nb": {"Vzz_1e21_V_per_m2": -0.02}, "V": {"Vzz_1e21_V_per_m2": 0.2, "asymmetry": 0.0, "isotope": "51V", "quadrupole_coupling_size_MHz": 0.247, "highest_NQR_line_MHz": 0.053}}}, "structure": {"cell": {"a": 3.219, "c": 6.524}, "sites": [["Ti", "1a", 0, 0, 0], ["Nb", "2h", 0.5, 0.5, 0.2632], ["V", "1b", 0, 0, 0.5]], "relaxed_in": "r²SCAN", "starting_structure": "a calculated one from the Alexandria database"}, "ground_state": {"method": "r²SCAN", "program": "dft", "energy_above_hull_meV_per_atom": 73, "magnetic_order": "antiferromagnetic"}, "notes_on_the_results": {"notes": ["By Löwdin's projections, Nb's d orbitals hold 4.51 electrons, and dxy + dx²−y² − (dxz + dyz)/2 − dz² is −0.01, with z along the axis of Vzz. These counts move charge from anions to cations, so they compare only between sites with like neighbours, and to about 0.03 electron. A positive imbalance makes Vzz more positive, but uneven p orbitals, which aren't counted, often outweigh it.", "At Ti and V, a coarser mesh of k-points may change the gradient by up to a quarter, or by 0.04 × 10²¹ V/m² where it is small.", "At Nb the asymmetry comes out as 0.00, with Vzz along c, and 93Nb's coupling and highest NQR line as 0.156 and 0.026 MHz. Only Vzz is given as a value, and it shows only that the gradient is near zero, since in a metal so small a one may be mostly the k-mesh's noise."]}, "run_times": {"this_property": ["r²SCAN single point with electric field gradients, 2 runs (8 atoms, spin-polarised): 19 s (1,372 k-points) and 31 s (2,916 k-points) on 16 vCPUs (AMD EPYC).", "r²SCAN single point (8 atoms, 640 k-points, spin-polarised): 43 s on 4 vCPUs (Intel Xeon).", "Together these used 16 vCPU-minutes."]}}